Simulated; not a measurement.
{"reaction": "RuCp(allyl)(CO) → RuCp(allyl) + CO", "what": "Loss of CO from (allyl)(carbonyl)(cyclopentadienyl)ruthenium as a neutral molecule, in the gas", "ligands": {"Cp": "cyclopentadienyl", "allyl": "allyl", "CO": "carbonyl"}, "about": "Each species is calculated as one uncharged molecule in vacuum, in its lowest form found, whatever its form in a real solid, liquid or vapour. Molecules are chosen to fill series, and some have never been made.", "method": {"program": "The DFT code, in Gaussian basis sets, with all electrons and scalar relativity (X2C).", "structures": "Shapes, conformers and spins were searched with the learned potential OrbMol-v2. The lowest few of each spin were then relaxed in PBE0-D3(BJ), which also gave the harmonic vibrations. That used x2c-TZVPPall on C and H, and the energies' basis on other atoms.", "energies": "Single points on those structures, each with a search for lower electronic states, in x2c-TZVPPall (quadruple zeta from K on) with added diffuse functions, and with no counterpoise correction. Open shells are unrestricted, and so is a singlet where that lowers it. Each species has the spin that is lowest in ωB97M-V, which is the main method. ωB97M(2) is a double hybrid. Its second-order term can fail badly for a partly filled d shell, above all in the first row.", "CCSD(T)": "On restricted Hartree–Fock orbitals, in x2c-TZVPPall, plus MP2's change on going to x2c-QZVPPall with added diffuse functions. Hf to Hg instead have cc-pwCVTZ-PP and cc-pwCVQZ-PP, with core potentials. The valence is correlated, with any shells just under it, and the rest is frozen. It isn't extrapolated to a complete basis.", "thermal_terms": "An ideal gas at 1 bar, of rigid rotors with PBE0-D3(BJ)'s unscaled harmonic vibrations. The entropy of modes under about 100 cm⁻¹ is damped by Grimme's formula. Only one conformer counts, so entropies and free energies of floppy molecules are rough. All the methods share these terms, and the spin–orbit shift.", "charges_and_bond_orders": "Intrinsic charges and spin populations come from the DFT code's own form of intrinsic atomic orbitals, and bond orders are Wiberg–Mayer indices in similar orbitals.", "spin_orbit_coupling": "Its shift is that of self-consistent two-component PBE0, in a triple-zeta basis with spin–orbit core potentials on heavy atoms. A light degenerate radical has its first-order lowering instead, and a free F, Cl or Br atom has its hydride's shift plus that lowering (an atom's from the DFT code's built-in PBE atom)."}, "check_against_measurements": "On 25 measured binding enthalpies of neutral ligands (mostly CO on transition metals, and amines and ethers on group 13), ωB97M-V is off by a mean of 13 kJ/mol (12%), and misses the marks that were set beforehand. Its changes between like molecules are 52% off, and 23 of the 27 clear ones have the right sign. The other methods' mean errors are PBE0-D3(BJ) 14% (a miss), r²SCAN-D4 17% (a miss), ωB97M(2) 27% (a miss), CCSD(T) 9.9% on 18. CCSD(T)'s leaves out 2 cases with a free Cu atom or opposed spins, withheld by a rule made after this check showed that such values can be far off.", "check_of_the_search": "Of 139 random reactions that were searched again, with 2.5 times the effort and other random starts, 0 of 263 species and 2 of 32 saddles came out over 4 kJ/mol lower. The largest fall in a barrier was 41 kJ/mol (13%). The reaction enthalpies moved by a mean of 0.1 kJ/mol (0.04%). That leaves out 1 whose repeat hadn't ended.", "products_less_reactants": {"enthalpy_at_298_K_kJ_per_mol": {"ωB97M-V": 189.3, "PBE0-D3(BJ)": 220.7, "r²SCAN-D4": 235.3, "ωB97M(2)": 213.1, "CCSD(T)": 205.0}, "agreement": "The 5 values agree on its sign. They span 46 kJ/mol, or 24% of ωB97M-V's.", "its_parts_kJ_per_mol": {"ωB97M-V electronic energy": 201.7, "spin–orbit shift": -0.5, "PBE0-D3(BJ) zero-point energy": -15.7, "heating to 298 K": 3.9}, "PBE0-D3(BJ)_entropy_at_298_K_J_per_mol_K": 161, "ωB97M-V_Gibbs_energy_at_1_bar_kJ_per_mol": {"298 K": 141, "500 K": 108, "700 K": 75}, "D3(BJ)_dispersion's_part_of_PBE0's_value_kJ_per_mol": 11.8}, "the_broken_bond_in_PBE0-D3(BJ)": {"ligand": "CO", "distances_Å": {"Ru–C": 1.845}, "bond_order": 1.12, "relaxed_force_constant_N_per_m": 350, "ligand's_intrinsic_charge_e": -0.11, "ligand's_Bader_charge_e": -0.23, "electronic_energy_to_part_the_unrelaxed_fragments_kJ_per_mol": 269, "their_relaxation_afterwards_kJ_per_mol": {"the rest": -32, "the ligand": -4}}, "ceilings_on_the_rate": {"method": "A rough ceiling, as no path was searched: the equilibrium constant, times the rate at which the two products would rejoin if every collision of hard spheres 5 Å across did so, and at most kT/h. A barrier to rejoining, a change of spin or the need to line up makes the real rate lower, perhaps by powers of ten. It's the forward rate alone, in the high-pressure limit, so a small molecule at a reactor's pressure can be far slower, and a surface far faster. The rates aren't checked against measurements, and an error of 10 kJ/mol changes one 8-fold at 300 °C. The methods share their entropies, whose error can be tenfold too, and isn't in the spread.", "200 °C": {"log10_of_the_rate_per_s": {"ωB97M-V": -2.5, "PBE0-D3(BJ)": -6.0, "r²SCAN-D4": -7.6, "ωB97M(2)": -5.2, "CCSD(T)": -4.3}, "spread_across_methods_in_powers_of_ten": 5.1, "in_ωB97M-V": {"set_by": "the products' parting", "ΔH_kJ_per_mol": 189, "log10_of_the_prefactor_of_exp(−ΔH/RT)_per_s": 18.3}}, "300 °C": {"log10_of_the_rate_per_s": {"ωB97M-V": 1.1, "PBE0-D3(BJ)": -1.8, "r²SCAN-D4": -3.1, "ωB97M(2)": -1.1, "CCSD(T)": -0.3}, "spread_across_methods_in_powers_of_ten": 4.2, "in_ωB97M-V": {"set_by": "the products' parting", "ΔH_kJ_per_mol": 189, "log10_of_the_prefactor_of_exp(−ΔH/RT)_per_s": 18.3}}, "400 °C": {"log10_of_the_rate_per_s": {"ωB97M-V": 3.6, "PBE0-D3(BJ)": 1.2, "r²SCAN-D4": 0.1, "ωB97M(2)": 1.8, "CCSD(T)": 2.4}, "spread_across_methods_in_powers_of_ten": 3.6, "in_ωB97M-V": {"set_by": "the products' parting", "ΔH_kJ_per_mol": 188, "log10_of_the_prefactor_of_exp(−ΔH/RT)_per_s": 18.2}}}, "species": [{"species": "RuCp(allyl)(CO)", "name": "(allyl)(carbonyl)(cyclopentadienyl)ruthenium", "formula": "C9H10ORu", "spin": "singlet", "spins_tried": ["singlet", "triplet", "quintet"], "starts_relaxed": {"by the learned potential": 62, "by DFT, until clearly higher": 8}, "in_PBE0-D3(BJ)": {"bonds_to_the_centre": [{"ligand": "Cp", "count": 1, "binds": "by 5 of its 5 possible donor atoms", "distances_Å": {"Ru–C": [2.209, 2.21, 2.235, 2.236, 2.246]}, "sum_of_those_bonds'_orders": 1.33, "ligand's_intrinsic_charge_e": -0.29}, {"ligand": "allyl", "count": 1, "binds": "by 3 of its 3 possible donor atoms", "distances_Å": {"Ru–C": [2.112, 2.191, 2.192]}, "sum_of_those_bonds'_orders": 1.42, "ligand's_intrinsic_charge_e": -0.25}, {"ligand": "CO", "count": 1, "distances_Å": {"Ru–C": 1.845}, "bond_order": 1.12, "relaxed_force_constant_N_per_m": 350, "ligand's_intrinsic_charge_e": -0.11}], "angles_degrees": {"C–Ru–Cp": [128], "C–Ru–allyl": [92], "Cp–Ru–allyl": [141]}, "centre's_charge_e": {"intrinsic": 0.64, "Bader": 0.7}, "dipole_moment_D": 2.67, "highest_filled_level_eV": -6.33, "orbital_gap_eV": 5.99, "zero_point_energy_kJ_per_mol": 434.1, "entropy_at_298_K_J_per_mol_K": 415, "strongest_harmonic_infrared_bands_[cm⁻¹,km/mol]": [[552, 40], [640, 26], [825, 51], [2061, 918], [3148, 23]], "atoms_Å": "Ru 0.000 0.000 0.000; C -0.238 1.186 -1.881; C 0.376 1.987 -0.890; C -0.548 2.131 0.196; C -1.723 1.416 -0.136; C -1.534 0.827 -1.417; H 0.202 0.897 -2.822; H 1.357 2.430 -0.952; H -0.385 2.699 1.097; H -2.605 1.331 0.479; H -2.256 0.231 -1.952; C -0.826 -1.677 1.143; C -0.571 -2.023 -0.205; C 0.744 -1.933 -0.718; H -0.138 -1.984 1.920; H -1.858 -1.603 1.464; H -1.404 -2.124 -0.894; H 1.583 -2.264 -0.118; H 0.884 -2.050 -1.786; C 1.399 -0.056 1.201; O 2.270 -0.061 1.950"}}, {"species": "RuCp(allyl)", "name": "(allyl)(cyclopentadienyl)ruthenium", "formula": "C8H10Ru", "spin": "singlet", "spins_tried": ["singlet", "triplet", "quintet"], "starts_relaxed": {"by the learned potential": 46, "by DFT, until clearly higher": 3}, "in_PBE0-D3(BJ)": {"bonds_to_the_centre": [{"ligand": "Cp", "count": 1, "binds": "by 5 of its 5 possible donor atoms", "distances_Å": {"Ru–C": [2.093, 2.093, 2.196, 2.198, 2.198]}, "sum_of_those_bonds'_orders": 1.99, "ligand's_intrinsic_charge_e": -0.24}, {"ligand": "allyl", "count": 1, "binds": "by 3 of its 3 possible donor atoms", "distances_Å": {"Ru–C": [2.13, 2.13, 2.156]}, "sum_of_those_bonds'_orders": 1.37, "ligand's_intrinsic_charge_e": -0.34}], "angles_degrees": {"Cp–Ru–allyl": [152]}, "centre's_charge_e": {"intrinsic": 0.59, "Bader": 0.61}, "dipole_moment_D": 0.27, "highest_filled_level_eV": -5.5, "orbital_gap_eV": 3.94, "zero_point_energy_kJ_per_mol": 405.1, "entropy_at_298_K_J_per_mol_K": 378, "strongest_harmonic_infrared_bands_[cm⁻¹,km/mol]": [[549, 37], [598, 40], [618, 21], [815, 31], [3214, 33]], "atoms_Å": "Ru 0.000 0.000 0.000; C 0.514 -1.945 -0.886; C -0.033 -2.158 0.407; C -1.362 -1.662 0.464; C -1.626 -1.050 -0.795; C -0.464 -1.226 -1.632; H 1.488 -2.256 -1.227; H 0.493 -2.614 1.233; H -2.032 -1.725 1.306; H -2.549 -0.576 -1.092; H -0.373 -0.904 -2.658; C 1.217 1.589 -0.729; C -0.098 2.076 -0.576; C -0.733 1.884 0.671; H 1.700 1.605 -1.697; H 1.899 1.672 0.124; H -0.687 2.335 -1.450; H -0.125 1.978 1.576; H -1.778 2.132 0.799"}}, {"species": "CO", "name": "carbon monoxide", "formula": "CO", "smiles": "[C-]#[O+]", "spin": "singlet"}], "run_times": ["search over shapes, conformers and spins, with the learned potential OrbMol-v2, 3 runs (2 to 21 atoms): 11 to 235 s each on 4 vCPUs (AMD EPYC, Intel Xeon).", "PBE0-D3(BJ) relaxations and vibrations, in the DFT code, 2 runs (19 to 21 atoms): 434 to 911 s each on 8 vCPUs (AMD EPYC).", "single points in four functionals, with PBE0's charges and bond orders, in the DFT code, 2 runs (19 to 21 atoms): 222 to 645 s each on 8 vCPUs (AMD EPYC).", "PBE0-D3(BJ) relaxations and vibrations, in the DFT code (2 atoms): 6 s on 4 vCPUs (AMD EPYC).", "single points in four functionals, with PBE0's charges and bond orders, in the DFT code (2 atoms): 9 s on 4 vCPUs (AMD EPYC).", "PBE0 single points without and with spin–orbit coupling, in the DFT code, 2 runs (19 to 21 atoms): 21 to 24 s each on 8 vCPUs (AMD EPYC).", "CCSD(T) in a triple-zeta basis, and MP2 in a quadruple-zeta one, in the DFT code (21 atoms): 28 s on one H200.", "CCSD(T) in a triple-zeta basis, and MP2 in a quadruple-zeta one, in the DFT code (19 atoms): 371 s on 32 vCPUs (AMD EPYC).", "PBE0 single points without and with spin–orbit coupling, in the DFT code (2 atoms): 3 s on 4 vCPUs (AMD EPYC).", "CCSD(T) in a triple-zeta basis, and MP2 in a quadruple-zeta one, in the DFT code (2 atoms): 3 s on 4 vCPUs (AMD EPYC).", "PBE0-D3(BJ) single points of the two unrelaxed fragments, in the DFT code (19 atoms): 74 s on 8 vCPUs (Intel Xeon)."]}